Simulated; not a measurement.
{"film": "amorphous In–Ga–Zn oxide (In:Ga:Zn = 3:2:1)", "defect": "one added H", "method": "Plane-wave PAW DFT in VASP 6.6.1, with the potentials In_d, Ga_d_GW, Zn, O and H, at 450 eV, in a periodic amorphous cell of about 72 metal atoms, made self-consistent at the one k-point (¼, ¼, ¼). Each run begins with a rough one in PBEsol, which in a charged cell gives a BRMIX warning, as it starts from neutral atoms. Every run is a single point at a structure that r²SCAN relaxed in our DFT code, in a cell that a learned potential had quenched. A defect's structure is a minimum from a search about one site. It needn't be the lowest there, nor its charge the stable one. The cell has one defect for about 100 O, and a uniform background cancels any charge. Its O are matched to the perfect film's by the least movement, which also names any vacant site, and a distance from the defect is from the nearest of that site and its H. r²SCAN and LAK are meta-GGAs, and HSE06 is a screened hybrid. A quadrupole coupling, as NMR sees it, is C_Q = eQV_zz/h, where V_zz is the largest principal value in size of the electric field gradient at the nucleus, with the atoms at rest and no spin. η is that tensor's asymmetry, from 0 to 1, and near 1 the sign of C_Q means little. Q is 2.85783 for ²H, −25.58 for ¹⁷O, 772 for ¹¹⁵In, 107 for ⁷¹Ga and 122 for ⁶⁷Zn, in mb (Pyykkö, Mol. Phys. 116, 1328, 2018), the last good to 8%. The cores are frozen, so their polarisation is left out. The atoms described are any H, any hydroxyl's O, the nearest metal to any H on metal and, where electrons are trapped, the nearby metal or pair of metals whose spheres gain most s electrons in r²SCAN. Beside an H, those must also match the metals that hold the electrons in our DFT code. If that leaves no O or no metal, the most changed one is added, which is that within 4 Å whose 1s level the defect moves most, up or down. In, Ga and Zn count as bonded to O within 2.65, 2.35 and 2.5 Å, and to H within 2.45, 2.2 and 2.25, and H to O within 1.3.", "film's_making": "The film is modelled by 8 cubic, periodic and stoichiometric cells of 174 atoms, with no surface and no hydrogen of their own. A learned potential cooled each from a melt, at 10 K/ps from 1,900 to 700 K, at no pressure. r²SCAN relaxed the cells to zero pressure, though a cube keeps a shear stress of about 1 GPa, and aged them: it put a vacancy (neutral, and +2) or a proton at each O, or a hydride beside each metal atom, relaxed, undid that and relaxed again, and kept any form that was over 0.04 eV lower with no O–O or metal–metal bond. A wider search can still find lower ones. A sputtered or ALD film isn't made so, and its structure may differ.", "known_errors": "Against PySCF's r²SCAN with all electrons in 11 small molecules, the gradients at In, Ga and Zn were on average 10 to 12% too small with the usual potentials, and 2 to 4% with semicore ones, which free the next s and p shells. With either they were about 4% too small at O, and 3% too large at H. In four cells of amorphous InGaZnO₄, semicore potentials raised In's by 10%, Ga's by 9% and Zn's by 4%. No value here is corrected for that. In five defects' cells with the usual potentials, a cutoff of 600 eV or four k-points moved an element's in r²SCAN by under 1% on average. No larger cell was tried, and no second code has repeated a film.", "lab_check": "Against seven measured couplings of Zn, Ga and O in crystalline oxides and hydroxides, r²SCAN's median miss was 20%, which misses our bar of 15%, LAK's 20% and HSE06's 18%. r²SCAN's were 20 to 26% too small at three Ga, 43% at the one Zn, and up to 17% too large at three O. With semicore potentials, which we tried afterwards, its median miss was 18%. We found none at In or H, or in a film.", "series": "Quadrupole couplings: added H atoms in amorphous In–Ga–Zn oxide (In:Ga:Zn = 3:2:1)", "cell": {"name": "cell 7, site 80", "atoms_with_no_defect": "In36 Ga24 Zn12 O102", "side_Å": 13.07, "film's_density_g/cm³": 6.15}, "charge": "+1", "hydrogen_is": "a hydroxyl", "atoms_within_4_Å_of_the_defect_or_described_below,_by_their_numbers_in_this_cell,_xyz_in_Å": "H 174: 0.00 0.00 0.00; O 91: -0.78 0.02 -0.58; O 121: 1.19 0.55 1.41; O 163: -1.10 -0.88 1.89; Ga 38: -2.09 -1.27 0.13; In 15: -0.91 2.22 -0.87; Ga 39: 0.94 -1.35 2.13; Ga 46: 2.45 1.18 0.29; O 80: 1.33 2.35 -0.70; O 85: 2.62 0.03 -1.22; O 137: -1.16 2.62 1.15; In 23: -1.94 1.03 2.26; O 164: -0.31 1.46 -2.87; In 6: -1.63 -0.26 -2.88; O 151: 2.56 -1.82 1.22; Ga 50: 2.87 -1.74 -0.61; O 156: -2.34 -1.86 -1.72; O 108: 1.64 -2.65 -1.54; O 90: -3.48 -0.06 0.60; In 5: 1.96 1.47 -2.72; O 145: -2.89 1.26 -1.94; O 111: -2.09 -3.03 0.65; In 4: 1.17 1.76 3.12; O 141: 0.25 -3.02 2.59", "nuclei": [{"nucleus": "²H of atom 174", "is": "a hydroxyl's H", "neighbours_(and_how_many_O_each_metal_has)": "nearest O at 0.975 and 1.93 Å; its O has Ga at 1.97 Å (5 O), In at 2.22 Å (6 O), In at 2.47 Å (6 O)", "C_Q_MHz": {"r²SCAN": 0.265, "LAK": 0.265, "HSE06": 0.267}, "η": {"r²SCAN": 0.09, "LAK": 0.09, "HSE06": 0.09}}, {"nucleus": "¹⁷O of atom 91", "is": "a hydroxyl's O", "neighbours_(and_how_many_O_each_metal_has)": "Ga at 1.97 Å (5 O), In at 2.22 Å (6 O), In at 2.47 Å (6 O); H at 0.975 Å", "from_the_defect_Å": 0.97, "in_the_perfect_film": "Ga at 1.85 Å (5 O), In at 2.11 Å (6 O), In at 2.20 Å (6 O)", "moved_from_there_Å": 0.21, "in_the_perfect_film_in_r²SCAN": {"C_Q_MHz": -3.79, "η": 0.78}, "C_Q_MHz": {"r²SCAN": -5.9, "LAK": -6.11, "HSE06": -5.91}, "η": {"r²SCAN": 0.87, "LAK": 0.78, "HSE06": 0.91}}, {"nucleus": "¹¹⁵In of atom 6", "is": "the most changed metal within 4 Å", "neighbours": "O at 2.05, 2.10, 2.15, 2.17, 2.18 and 2.47 Å; nearest metal Ga at 3.20 Å", "from_the_defect_Å": 3.32, "in_the_perfect_film": "O at 2.06, 2.13, 2.19, 2.20, 2.21 and 2.21 Å; nearest metal Ga at 3.05 Å", "moved_from_there_Å": 0.1, "in_the_perfect_film_in_r²SCAN": {"C_Q_MHz": 138, "η": 0.87}, "C_Q_MHz": {"r²SCAN": 237, "LAK": 236, "HSE06": 248}, "η": {"r²SCAN": 0.19, "LAK": 0.19, "HSE06": 0.2}}], "other_atoms_within_4_Å": {"columns": "the atom (and its neighbours), its distance from the defect in Å, C_Q in MHz in the perfect film in r²SCAN, the same here in r²SCAN, LAK and HSE06, and η here in r²SCAN", "rows": ["O 121 (InGa2) 1.93 6.07 5.54 5.25 5.70 0.21", "O 163 (In2Ga2) 2.36 -2.23 -2.01 -1.93 -2.07 0.66", "Ga 38 (5 O) 2.45 -26.9 -17.4 -17.4 -18.2 0.74", "In 15 (6 O) 2.55 -199 226 225 238 0.97", "Ga 39 (5 O) 2.69 11.8 16.6 16.7 17.2 0.69", "Ga 46 (4 O) 2.73 -25.9 -26.9 -27.1 -28.2 0.55", "O 80 (In2Ga2) 2.79 3.29 3.37 3.24 3.47 0.32", "O 85 (In2Ga2) 2.89 3.10 3.01 2.80 3.11 0.66", "O 137 (In3) 3.09 5.64 5.60 5.19 5.90 0.23", "In 23 (6 O) 3.15 229 216 214 227 0.87", "O 164 (In3Ga) 3.23 -1.16 1.02 0.89 1.13 0.82", "O 151 (InGa2) 3.37 5.37 5.39 5.05 5.59 0.24", "Ga 50 (4 O) 3.41 22.7 -23.1 -23.2 -24.2 0.96", "O 156 (In3Ga) 3.45 2.70 2.81 2.57 3.02 0.69", "O 108 (InGaZn) 3.47 5.00 4.70 4.28 4.97 0.78", "O 90 (In2GaZn) 3.53 3.22 3.10 2.87 3.25 0.62", "In 5 (6 O) 3.66 -162 -166 -165 -175 0.70", "O 145 (In2GaZn) 3.70 -3.01 -2.49 -2.35 -2.57 0.90", "O 111 (In2Ga) 3.74 5.64 5.56 5.13 5.84 0.51", "In 4 (6 O) 3.77 -324 -261 -259 -276 0.59", "O 141 (In2Ga) 3.99 5.16 5.14 4.76 5.41 0.94"]}, "run_times": ["r²SCAN ground state, with core levels and field gradients, in VASP, 2 runs (174 to 175 atoms): 534 to 1,096 s each on 16 vCPUs (Intel Xeon).", "LAK ground state, with core levels and field gradients, in VASP (175 atoms): 627 s on 16 vCPUs (AMD EPYC).", "HSE06 ground state, with core levels and field gradients, in VASP (175 atoms): 3,416 s on 16 vCPUs (Intel Xeon)."]}